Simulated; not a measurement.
{"series": "Ga through sheets with a six-atom hole (one ring)", "what_changes": "the sheet", "about": "These values are gathered from the members' own records, and the series may have further members that aren't given here. A pair of members is compared in the methods that have both. The methods disagree on it if two put it in opposite orders, each by more than any stated margin, and it's otherwise too close to tell if one is within that margin. Signs are counted likewise. A percentage is null where the mean size is within the margin. Agreement between methods doesn't show that they're right.", "quantities": [{"quantity": "the barrier for one neutral atom to pass through, from where it lands on the upper face (0 where it falls into the opening; a low one can hide a deep trap, as it leaves out the energy to get away), in eV", "methods_and_checks": ["Plane-wave PAW DFT in our DFT code, on a neutral, free-standing sheet. r²SCAN+rVV10 (in TaS₂ and NbS₂, rev-vdW-DF2) relaxed the minima and paths, which the learned potential PET-MAD-S 1.6 proposed, and the other functionals are single points at its structures. The barriers are unchecked, as we found no measured one for a metal's passage through a known opening. Against related measurements, mostly on supported sheets or bulk crystals, r²SCAN+rVV10 missed two of our marks. Taking a top under the free atom's energy plus 0.3 eV as passable, it gave 4 of 5 reported outcomes (3 of them inferred with DFT's help), but not the only one that was blocked, Au at bilayer silica. For K on graphene it gave a binding 46% (0.46 eV) stronger, and a height just over 7% lower, than those on graphite, against marks of 25% and 7%. It met our marks on 6 bond lengths in graphene's holes (1.2% off on average; 4 are EXAFS fits of N-doped carbon powders) and on adatoms' sites and magnetism (5 of 6 right, but not Co's site). The search can miss a lower path or minimum. A second one, with other random starts and twice the effort, moved 5 of 58 random cases' barriers by over 0.1 eV: one down by 0.4 eV (53%), and four up by 8 to 14%. Another learned potential led DFT to a barrier over 0.1 eV lower in 2 of 27 (by 4 to 5%), and to such a deeper minimum in 1 of 28 (by 7% of its binding). Cells about twice as large moved 10 barriers by 0.05 eV on average (1.5% of their mean, but 45% of the smallest), and their binding energies by up to 7%, though the cases that depend most on the k-mesh weren't among them. In 4 cases VASP, on the same structures, differed by up to 0.02 eV in the barrier (at most 8%) and up to 0.13 eV in the binding energy (29% of that one)."], "members": [{"member": "graphene", "note": "From above the atom relaxes as far as it does from below, so no barrier was found on the way in. What holds it back is the depth of its minimum. In r²SCAN+rVV10 the opening holds the atom 4.3 eV more tightly than the perfect sheet does, so getting away costs more than passing.", "r²SCAN+rVV10": 0.0}, {"member": "monolayer h-BN", "note": "From above the atom relaxes as far as it does from below, so no barrier was found on the way in. What holds it back is the depth of its minimum. In r²SCAN+rVV10 the opening holds the atom 4.2 eV more tightly than the perfect sheet does, so getting away costs more than passing.", "r²SCAN+rVV10": 0.0}]}, {"quantity": "the atom's binding energy in the deepest minimum that was found at the opening with the sheet's atoms in their places, from the free atom (positive where it binds), in eV", "methods_and_checks": ["Plane-wave PAW DFT in our DFT code, on a neutral, free-standing sheet. r²SCAN+rVV10 (in TaS₂ and NbS₂, rev-vdW-DF2) relaxed the minima and paths, which the learned potential PET-MAD-S 1.6 proposed, and the other functionals are single points at its structures. The barriers are unchecked, as we found no measured one for a metal's passage through a known opening. Against related measurements, mostly on supported sheets or bulk crystals, r²SCAN+rVV10 missed two of our marks. Taking a top under the free atom's energy plus 0.3 eV as passable, it gave 4 of 5 reported outcomes (3 of them inferred with DFT's help), but not the only one that was blocked, Au at bilayer silica. For K on graphene it gave a binding 46% (0.46 eV) stronger, and a height just over 7% lower, than those on graphite, against marks of 25% and 7%. It met our marks on 6 bond lengths in graphene's holes (1.2% off on average; 4 are EXAFS fits of N-doped carbon powders) and on adatoms' sites and magnetism (5 of 6 right, but not Co's site). The search can miss a lower path or minimum. A second one, with other random starts and twice the effort, moved 5 of 58 random cases' barriers by over 0.1 eV: one down by 0.4 eV (53%), and four up by 8 to 14%. Another learned potential led DFT to a barrier over 0.1 eV lower in 2 of 27 (by 4 to 5%), and to such a deeper minimum in 1 of 28 (by 7% of its binding). Cells about twice as large moved 10 barriers by 0.05 eV on average (1.5% of their mean, but 45% of the smallest), and their binding energies by up to 7%, though the cases that depend most on the k-mesh weren't among them. In 4 cases VASP, on the same structures, differed by up to 0.02 eV in the barrier (at most 8%) and up to 0.13 eV in the binding energy (29% of that one)."], "members": [{"member": "graphene", "r²SCAN+rVV10": 5.31, "HSE06+rVV10": 5.54, "rev-vdW-DF2": 5.62, "RPBE": 5.03}, {"member": "monolayer h-BN", "r²SCAN+rVV10": 4.54, "HSE06+rVV10": 4.49, "rev-vdW-DF2": 4.31, "RPBE": 3.82}], "agreement": {"margin": 0.1, "all methods": {"on_each_member's_sign": {"agree": 2, "disagree": 0}, "on_each_pair's_order": {"agree": 1, "disagree": 0}}, "HSE06+rVV10 against r²SCAN+rVV10": {"on_each_member's_sign": {"agree": 2, "disagree": 0}, "on_each_pair's_order": {"agree": 1, "disagree": 0}, "mean_difference": 0.09, "mean_absolute_difference_as_percent_of_the_mean_size": 2.8, "mean_absolute_difference_in_changes_between_members_as_percent_of_their_mean_size": 36.4}, "rev-vdW-DF2 against r²SCAN+rVV10": {"on_each_member's_sign": {"agree": 2, "disagree": 0}, "on_each_pair's_order": {"agree": 1, "disagree": 0}, "mean_difference": 0.04, "mean_absolute_difference_as_percent_of_the_mean_size": 5.5, "mean_absolute_difference_in_changes_between_members_as_percent_of_their_mean_size": 70.1}, "RPBE against r²SCAN+rVV10": {"on_each_member's_sign": {"agree": 2, "disagree": 0}, "on_each_pair's_order": {"agree": 1, "disagree": 0}, "mean_difference": -0.5, "mean_absolute_difference_as_percent_of_the_mean_size": 10.2, "mean_absolute_difference_in_changes_between_members_as_percent_of_their_mean_size": 57.1}}}]}